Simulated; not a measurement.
{"formula": "C8H7KS2", "space_group": "P2_1/c", "property": "relaxed structure and formation energy", "method": {"name": "r²SCAN+rVV10", "program": "dft", "known_error": "On molecular and organic crystals with hydrogen in our tests, none with a Hubbard U, it put 14 formation energies 0.1 eV per atom below their measured enthalpies, and made volumes 5% too small, on average. Its competing phases and elements may have used any of our builds. Put on one zero, their energies agreed within 0.13 meV per atom in nine of ten, but about one magnetic run in fifty ended in another state."}, "notes": ["The hull is built from a list of measured and predicted phases of these elements, in the same method. Most of those were relaxed by a learned potential and then loosely by DFT, which in a few left the potential's cell as it was.", "The formation energy leaves out zero-point energy, which matters with so much hydrogen.", "An organic compound can lie far above the hull and still keep, since its bonds change only over high barriers.", "The groups are judged by their atoms' distances, and leave out bonds to metals.", "A label such as C1 counts that element's sites, in the structure's order.", "Our list of phases has no other structure of this formula, so none was compared.", "The gap in r²SCAN+rVV10 is typically 20 to 30% too narrow, by our tests."], "structure": {"cell": {"a": 11.202, "b": 6.47, "c": 12.502, "beta": 97.04}, "sites": [["K", "4e", 0.0411, 0.1868, 0.3978], ["C", "4e", 0.1712, 0.6809, 0.4263], ["C", "4e", 0.2244, 0.0747, 0.7883], ["C", "4e", 0.2476, 0.513, 0.3913], ["C", "4e", 0.2883, 0.2446, 0.7591], ["C", "4e", 0.3421, 0.0711, 0.962], ["C", "4e", 0.3789, 0.1666, 0.3314], ["C", "4e", 0.4057, 0.2411, 0.9326], ["C", "4e", 0.4455, -0.0208, 0.302], ["H", "4e", 0.1548, 0.491, 0.2308], ["H", "4e", 0.268, 0.1916, 0.1786], ["H", "4e", 0.3633, 0.0016, 0.0409], ["H", "4e", 0.4064, 0.6604, 0.8332], ["H", "4e", 0.4414, -0.039, 0.215], ["H", "4e", 0.478, 0.1957, 0.4888], ["H", "4e", 0.4602, 0.4863, 0.1635], ["S", "4e", 0.0252, 0.6937, 0.3665], ["S", "4e", 0.2276, 0.6565, 0.0251]], "relaxed_in": "r²SCAN+rVV10", "before_relaxation": {"source": "a measured one from the Crystallography Open Database", "space_group": "P2_1/c", "cell": {"a": 11.398, "b": 6.702, "c": 12.66, "beta": 96.02}, "sites": [["K", "4e", 0.0433, 0.1892, 0.3952], ["C", "4e", 0.1672, 0.6895, 0.4254], ["C", "4e", 0.2254, 0.054, 0.7889], ["C", "4e", 0.2429, 0.5259, 0.391], ["C", "4e", 0.2896, 0.2153, 0.7599], ["C", "4e", 0.3307, 0.0612, 0.9606], ["C", "4e", 0.3733, 0.1944, 0.3306], ["C", "4e", 0.3935, 0.2242, 0.9307], ["C", "4e", 0.4408, 0.0138, 0.2993], ["H", "4e", 0.168, 0.5053, 0.238], ["H", "4e", 0.2755, 0.2335, 0.1892], ["H", "4e", 0.3472, 0.0082, 0.0307], ["H", "4e", 0.4072, 0.6028, 0.8256], ["H", "4e", 0.4369, 0.0075, 0.2239], ["H", "4e", 0.4527, 0.2189, 0.4803], ["H", "4e", 0.4792, 0.5254, 0.1718], ["S", "4e", 0.0246, 0.7005, 0.3682], ["S", "4e", 0.2223, 0.653, 0.0202]]}}, "values": {"formation_energy_eV_per_atom": -0.128, "energy_above_hull_meV_per_atom": 136, "cohesive_energy_eV_per_atom": 4.86, "band_gap_eV": 1.94, "gap_is_direct": false, "least_direct_gap_eV": 1.96, "density_g_per_cm3": 1.52, "volume_Å3_per_atom": 12.49, "magnetic_order": "none", "covalent_groups_of_non_metals_per_formula_unit": {"C8H7S2": 1}, "dimensions_of_bonding": 2, "is_polar": false, "nearest_neighbours_Å": {"C–H": 1.08, "C–C": 1.38, "C–S": 1.69, "K–C": 3.03}, "neighbours": {"K": "6 C at 3.03 to 3.58 Å and 6 S at 3.22 to 3.32 Å [1 more C at 3.71 Å]", "C1": "1 C at 1.48 Å and 2 S at 1.69 and 1.71 Å", "C2": "1 H at 1.08 Å, 2 C at 1.38 and 1.40 Å (C–C–C 121°) and 1 K at 3.03 Å", "C3": "3 C (2 at 1.40 and 1 at 1.48 Å) and 1 K at 3.14 Å", "C4": "1 H at 1.09 Å, 2 C at 1.38 and 1.40 Å (C–C–C 121°) and 1 K at 3.47 Å", "C5 and C7": "1 H at 1.08 Å and 2 C at 1.38 to 1.40 Å (C–C–C 121°)", "C6": "3 C (2 at 1.40 and 1 at 1.49 Å)", "C8": "3 H (2 at 1.09 and 1 at 1.10 Å) and 1 C at 1.49 Å", "H1, H2, H3, H4, H5, H6 and H7": "1 C at 1.08 to 1.10 Å", "S1": "1 C at 1.71 Å and 4 K (2 at 3.22, 1 at 3.30 and 1 at 3.31 Å)", "S2": "1 C at 1.69 Å and 2 K at 3.28 and 3.32 Å"}, "shortest_distances_of_other_pairs_Å": {"K–K": 3.72}, "lowest_mixture_of_other_formulas": [{"formula": "CH4", "space_group": "I-43m", "share_of_atoms": 0.463, "formation_energy_eV_per_atom": -0.258, "structure_is_from": "the Materials Project"}, {"formula": "C", "share_of_atoms": 0.352}, {"formula": "K2S5", "space_group": "P2_12_12_1", "share_of_atoms": 0.13, "formation_energy_eV_per_atom": -0.723, "structure_is_from": "the Materials Project"}, {"formula": "KSH", "space_group": "P2_1/m", "share_of_atoms": 0.056, "formation_energy_eV_per_atom": -0.92, "structure_is_from": "the Materials Project"}], "energy_above_that_mixture_meV_per_atom": 136}, "measured": ["Measured at 296 K: a = 11.398 Å, b = 6.702 Å, c = 12.660 Å and β = 96.02° (Inorganic Chemistry, 1999; COD 4321756). The relaxed volume is 6.5% smaller. In the measured cell, the relaxed fractional coordinates put every atom but H within 0.24 Å of its measured place, and every H within 0.40 Å. A measured place of H is often rough, above all where it was found with X-rays, which hardly see H and put it too near the atom that it is bonded to."], "notes_on_the_results": {"notes": ["DFT reaches this structure both by itself and after a learned potential has taken the relaxation's first steps. No distortion of lower symmetry was looked for, except any that an order of spins or orbitals brings, so the crystal may be unstable against one.", "Its volume ends 7% smaller than in the measured structure from which it began. The calculation leaves out thermal and zero-point expansion.", "The strongest bonds, judged by their lengths, form layers, and the shortest contact between those is H–H at 2.44 Å. Between atoms other than H it is C–C at 3.40 Å.", "The formation energy is relative to bcc K, graphite, H₂ molecules and orthorhombic S₈.", "No moments survive from a start with parallel spins.", "The band gap is indirect, from the zone-boundary point k = (0.5, 0, 0) to a point near k = (0, 0.22, 0). The least direct gap lies at Γ. Here k is in the reciprocal axes of the conventional cell."]}, "run_times": {"relaxation_and_ground_state": ["The learned potential PET-MAD, first guess at the structure, which DFT may not use (72 atoms): 59 s on 4 vCPUs (AMD EPYC).", "r²SCAN+rVV10 single point, 2 runs (72 atoms, 12 k-points, spin-polarised): 18 to 23 s each on 16 vCPUs (AMD EPYC).", "r²SCAN+rVV10 relaxation, 5 runs (72 atoms): from 14 s (12 k-points, 2 steps) to 53 s (12 k-points, 14 steps) on 16 vCPUs (AMD EPYC), summing to 2.6 min.", "r²SCAN+rVV10 single point with band energies, 3 runs (72 atoms, 12 k-points): from 14 s (bands at 10 k-points) to 29 s (bands at 48 k-points) on 16 vCPUs (AMD EPYC), summing to 66 s.", "Together these used 75 vCPU-minutes."]}}